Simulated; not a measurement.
{"what": "the O 1s XPS line, atom by atom", "series": ["the O 1s line in this stack, by the atom's bonds and depth, with typical atoms of the commonest and the most unlike bondings", "the core lines of SiO₂ on Si(001) (model 3) and of stacks of the same bonding, by the stack's biaxial strain"], "stack": "SiO₂ on stretched Si(001)", "model": "The clean cell has 208 atoms and is 11.1 × 11.1 Å in the plane. It repeats 18 Å of Si and 12 Å of amorphous SiO₂, with no vacuum. In the plane the Si is stretched by 1.5% from r²SCAN's lattice constant (a = 5.444 Å), and the oxide with it. The film is one small, fully bonded network of about 2.1 g/cm³, which stands in for the glass. The channel's atoms with one, two and three bonds to O number 2, 5 and 2 at interface 1, and 2, 5 and 0 at interface 2. The cell has the bonds of a model of SiO₂ on Si(001). That is one of 48 networks that were annealed by switching bonds under a model of springs, with six H atoms on chosen sorts of site. The learned potential PET-MAD relaxed the lowest, and r²SCAN chose among eight for a low energy, a clean gap, a small field in the channel and a usual density. The cell was aged until 47 anneals and pushes with PET-MAD proposed nothing that r²SCAN put 0.01 eV lower. r²SCAN then relaxed its atoms and its period. A real interface has many local structures, and this is only one. The disorder of so small a cell leaves a built-in field of about 0.5 V/nm in the film, in HSE06, which shifts its levels with depth.", "method": "XPS binding energies by ΔSCF in VASP 6.6.1, with plane waves to 420 eV and PAW potentials, in the screened hybrid HSE06, the meta-GGA r²SCAN and the GGA PBEsol, each self-consistent. A binding energy is the total energy with one core electron taken from one atom, less the ground state's, with the atoms held. The valence electrons relax about the hole. The hole is spherical and has no spin, and the other core electrons are frozen, so there are no multiplets, spin–orbit splittings, satellites or widths. The structures were relaxed beforehand in our DFT code's HSE06. The runs have the one k-point (¼, ¼, ¼). The electron leaves the cell, and the hole's periodic images are removed by this study's own solution of Komsa and Pasquarello's model, with the layers' calculated optical permittivities. That leaves a lone hole at its nearest interface, with the thick layer on each side going on for ever, and with any layer of under 8.5 Å between them as it is. No layer has free carriers. The PAW files are H, O and Si_GW. VASP's warning from BRMIX comes once, as a charged cell's run starts from neutral atoms' densities, and is harmless there. Where mixing didn't settle, a run went on by direct minimisation, and any error from FEXCP is that first try's.", "known_errors": "Against measurements, this study's HSE06 values (r²SCAN's at metals) were off on average by 0.32 eV (28.4%) in 55 shifts of atoms at interfaces or defects (with the right sign in 50 of the 51 of 0.3 eV or more), 0.33 eV (12.1%) in 16 shifts between layers (with the right sign in 16 of the 16 of 0.3 eV or more) and 0.42 eV (42% of a typical shift of 1 eV) in 38 lines counted from another element's or from a metal's Fermi level. Our marks are 25% with nine right signs in ten for each of the first two groups, and 0.5 eV for the third. By those, the first misses. Without GeO₂'s values, whose miss led us to change Ge's PAW file, the first group was 0.29 eV (26.6%) off, and the first misses. 49 more measured values have no calculated one. A measured peak's assignment to a bonding is itself often inferred, and some were measured on another shell, as Ga's and Ge's 3d. Of the shifts in the first two groups, O's 12 were 0.50 eV (32.1%) off. As a test of the frozen core, HSE06's shifts between gas molecules were set against all-electron ΔSCF in PySCF: O 1s was, on average over 15 shifts, 0.02 eV (1%) off. In r²SCAN, a cell of twice the area moved six shifts in three clean stacks by up to 0.04 eV (4% of a shift of 1 eV), and a 4 × 4 mesh of k-points by up to 0.01. A shift between two layers includes this model's interface dipole. Its error can only be judged from the band offsets, which have the functional's own error too.", "conventions": "A shift is positive where the binding energy is higher, and counts from a layer's mean line in the clean stack: O 1s from that of the amorphous SiO₂. A mean line is that of the layer's regular inner atoms, with their mean initial state and the mean screening of up to three of them. A shift's initial-state part is that of the core's Kohn–Sham level in the ground state, and its final-state part is the rest, which comes from how the hole is screened. Each binding energy is calculated as a difference from the same line in a gas, and put on an absolute scale by the measured O 1s at 539.9 eV in H₂O (as given in Huang, J. Chem. Theory Comput., 20, 7990, 2024). A shift uses no measured value. The valence edge of Si is its bulk's, at the layer's middle in the clean stack, in each functional's own bands, and a crystal's includes spin–orbit coupling. Its distance from this cell's last filled level is our DFT code's, with r²SCAN's for PBEsol. A measurement from the Fermi level is higher by that level's height over the edge. An IAO charge is an atom's charge in our DFT code's intrinsic atomic orbitals, in HSE06, without the hole. Atoms keep their numbers in the clean stack. A depth counts from the plane that divides two layers, which an interface's own atoms can lie on either side of. Both interfaces are stretched Si(001) under SiO₂.", "mean_lines": [{"line": "O 1s", "layer": "amorphous SiO₂", "inner_atoms": 26, "of_which_a_hole_counts_in_the_mean": 3, "shift_eV": "the zero", "O 1s binding energy from the valence edge of Si, eV": {"HSE06": 532.43, "r²SCAN": 532.73, "PBEsol": 532.91}, "standard_deviation_of_their_initial_state_shifts_in_PBEsol_eV": 0.16, "slope_of_the_layer's_initial_state_shifts_along_z_in_PBEsol_eV_per_nm": 0.74, "part of the line that is screening by the other layers, in the continuum model, eV": -0.24}], "atoms_with_a_hole": [{"atom": "O208", "place": "0.3 Å into the Si from interface 1", "bonds_angstrom": {"Si99": 1.646, "Si98": 1.656}, "bond_angles_degrees": [142], "iao_charge": -0.88, "O 1s shift, eV": {"HSE06": -1.37, "r²SCAN": -1.35, "PBEsol": -1.34}, "parts_of_PBEsol's_shift_eV": {"initial_state": 0.09, "final_state": -1.43}}, {"atom": "O149", "place": "5.2 Å into the amorphous SiO₂ from interface 1", "bonds_angstrom": {"Si141": 1.604, "Si122": 1.604}, "bond_angles_degrees": [149], "iao_charge": -0.93, "O 1s shift, eV": {"HSE06": -0.15, "r²SCAN": -0.15, "PBEsol": -0.14}, "parts_of_PBEsol's_shift_eV": {"initial_state": -0.2, "final_state": 0.06}}, {"atom": "O114", "place": "5.3 Å into the amorphous SiO₂ from interface 1", "bonds_angstrom": {"H115": 0.96, "Si124": 1.609}, "bond_angles_degrees": [121], "iao_charge": -0.86, "O 1s shift, eV": {"HSE06": -0.27, "r²SCAN": -0.28, "PBEsol": -0.34}, "parts_of_PBEsol's_shift_eV": {"initial_state": -0.66, "final_state": 0.32}}, {"atom": "O182", "place": "5.5 Å into the amorphous SiO₂ from interface 2", "bonds_angstrom": {"Si132": 1.618, "Si141": 1.622}, "bond_angles_degrees": [148], "iao_charge": -0.92, "O 1s shift, eV": {"HSE06": 0.06, "r²SCAN": 0.06, "PBEsol": 0.06}, "parts_of_PBEsol's_shift_eV": {"initial_state": 0.03, "final_state": 0.03}}, {"atom": "O164", "place": "4.6 Å into the amorphous SiO₂ from interface 2", "bonds_angstrom": {"Si119": 1.609, "Si130": 1.62}, "bond_angles_degrees": [157], "iao_charge": -0.92, "O 1s shift, eV": {"HSE06": 0.12, "r²SCAN": 0.12, "PBEsol": 0.1}, "parts_of_PBEsol's_shift_eV": {"initial_state": 0.18, "final_state": -0.08}}], "agreement_of_the_functionals_on_those_shifts": {"margin": 0.1, "all methods": {"on_each_atom's_sign": {"agree": 3, "disagree": 0, "too_close_to_tell": 2}, "on_each_pair's_order": {"agree": 9, "disagree": 0, "too_close_to_tell": 1}}, "r²SCAN against HSE06": {"on_each_atom's_sign": {"agree": 4, "disagree": 0, "too_close_to_tell": 1}, "on_each_pair's_order": {"agree": 9, "disagree": 0, "too_close_to_tell": 1}, "mean_difference": 0.002, "mean_absolute_difference_as_percent_of_the_mean_size": 1.5, "mean_absolute_difference_in_changes_between_atoms_as_percent_of_their_mean_size": 1.8}, "PBEsol against HSE06": {"on_each_atom's_sign": {"agree": 3, "disagree": 0, "too_close_to_tell": 2}, "on_each_pair's_order": {"agree": 9, "disagree": 0, "too_close_to_tell": 1}, "mean_difference": -0.01, "mean_absolute_difference_as_percent_of_the_mean_size": 6.6, "mean_absolute_difference_in_changes_between_atoms_as_percent_of_their_mean_size": 6.9}}, "PBEsol's initial-state shifts of all the O atoms, with no hole": [{"layer": "amorphous SiO₂", "bonded_to": "one H and one Si", "atoms": 1, "mean_eV": -0.66}, {"layer": "amorphous SiO₂", "bonded_to": "two Si", "atoms": 68, "mean_eV": 0.05, "range_eV": [-0.25, 0.36]}], "median minutes for one hole on 32 CPUs, with each functional starting from the last one's orbitals": {"PBEsol": 3.1, "r²SCAN": 3.5, "HSE06": 11.2}, "run_times": ["single points of the ground state in VASP, in PBEsol, then r²SCAN, then HSE06 (208 atoms): 1,031 s on 32 vCPUs (Intel Xeon).", "single points with a core hole in VASP, in PBEsol, then r²SCAN, then HSE06, 5 runs (208 atoms): 768 to 1,947 s each on 32 vCPUs (AMD EPYC)."]}